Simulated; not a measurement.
{"formula": "BiCd4O(BO3)3", "space_group": "Cm", "property": "effective masses", "method": {"name": "r²SCAN without spin–orbit coupling or phonons, as the bare bands' conductivity masses, averaged over each edge's carriers at 300 K", "program": "The DFT code and BoltzTraP2 26.3.1"}, "notes": ["A carrier's mass is the harmonic mean over directions.", "The distance to the next band is the least at one k-point, among the states within 0.1 eV of the edge.", "Spin–orbit coupling on its heavy atoms can change the masses markedly.", "Coordinates of k are in the reciprocal axes of the conventional cell."], "caution": "Some of these results are doubtful; see the notes after them.", "structure": {"cell": {"a": 8.003, "b": 15.795, "c": 3.533, "beta": 99.86}, "sites": [["Bi", "2a", 0.0052, 0, -0.0053], ["Cd", "4b", 0.1482, 0.3854, 0.3417], ["Cd", "4b", 0.272, 0.1814, 0.6478], ["B", "2a", 0.3859, 0, 0.719], ["B", "4b", 0.4583, 0.3012, 0.0948], ["O", "2a", 0.213, 0, 0.5936], ["O", "2a", 0.8183, 0, 0.4242], ["O", "4b", 0.098, 0.1464, 0.0827], ["O", "4b", 0.3008, 0.3229, 0.898], ["O", "4b", 0.4785, 0.2298, 0.3165], ["O", "4b", 0.4696, 0.0763, 0.7789]], "relaxed_in": "r²SCAN", "starting_structure": "a measured one from the Crystallography Open Database"}, "values": {"electron_mass_mₑ": 1.1, "electron_masses_by_direction_mₑ": {"at 4° from the normal to the ab plane": 0.64, "at 4° from a": 1.4, "along b": 1.8}, "electron_density_of_states_mass_mₑ": 1.1, "effective_density_of_conduction_states_at_300_K_per_cm3": 3e+19, "conduction_bottom_at": "Γ", "distance_to_the_next_conduction_band_eV": 0.92, "hole_mass_mₑ": 3.8, "hole_masses_by_direction_mₑ": {"along [10−1]": 2.2, "at 21° from the normal to the ab plane": 5.1, "along b": 6.9}, "hole_density_of_states_mass_mₑ": 5.9, "effective_density_of_valence_states_at_300_K_per_cm3": 3.6e+20, "valence_top_at": "near k = (0.74, 0, −0.36)", "distance_to_the_next_valence_band_eV": 0.46}, "ground_state": {"method": "r²SCAN", "program": "dft", "energy_above_hull_meV_per_atom": 3, "magnetic_order": "none"}, "notes_on_the_results": {"notes": ["With spin–orbit coupling the conduction bottom is at a point near k = (0.49, 0.44, −0.02), so the electrons' masses may differ from these.", "The remaining notes are on the crystal's structure and ground state.", "Without spin–orbit coupling, a wide gap in r²SCAN of an oxide of Bi is typically within about 10% of the measured edge of absorption."], "on_the_method": {"known_error": "We have no test on bands as narrow as its holes', whose masses depend strongly on the functional, and whose real carriers often hop as small polarons."}}, "run_times": {"this_property": ["r²SCAN single point with band energies, 5 runs (18 atoms, 48 k-points): from 13 s (bands at 77 k-points) to 35 s (bands at 291 k-points) on 16 vCPUs (AMD EPYC), summing to 2.2 min.", "r²SCAN single point with band energies (18 atoms, 48 k-points, bands at 1 k-point): 21 s on 4 vCPUs (AMD EPYC).", "BoltzTraP2, band interpolation and Boltzmann transport (18 atoms, 3 bands, 593 irreducible k-points): 5 s on 4 vCPUs (AMD EPYC).", "Together these used 37 vCPU-minutes."]}}